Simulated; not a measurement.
{"formula": "Mn3Nb6O11", "space_group": "P-3m1", "property": "quasiparticle band gap", "method": {"name": "G₀W₀ from r²SCAN, without phonons or spin–orbit coupling, but for the values that name the coupling", "program": "VASP 6.6.1", "known_error": "In our tests on 16 magnetic insulators of 3d metals, G₀W₀ from r²SCAN missed the measured gap, mostly an optical one, by 0.35 eV on average and by 1.1 at worst, and was usually too narrow."}, "notes": ["The d orbitals of Mn are filled as in the ground state, but neither r²SCAN nor G₀W₀ has a U.", "Whether the gap is direct is judged in the zone of the magnetic cell, which is twice as large as the crystal's primitive cell and folds its bands.", "VASP gives the quasiparticle levels, in the ground state's magnetic order, and our own scripts extrapolate them in k-points and basis and interpolate them between k-points.", "The remaining notes are on the crystal's structure and ground state.", "r²SCAN+U can choose the wrong magnetic order, or give one to a crystal that really has none."], "caution": "The crystal's structure or ground state is in some doubt; see the notes after the results.", "values": {"band_gap_eV": 1.16, "gap_type": "indirect", "least_direct_gap_eV": 1.53, "numerical_error_eV": 0.16, "band_gap_with_spin_orbit_eV": 1.13, "band_gap_in_r²SCAN_eV": 0.59, "quasiparticle_weight_at_valence_top": 0.75, "quasiparticle_weight_at_conduction_bottom": 0.75}, "structure": {"cell": {"a": 6.086, "c": 7.646}, "sites": [["Mn", "1a", 0, 0, 0], ["Mn", "2d", "1/3", "2/3", 0.0697], ["Nb", "6i", 0.1543, 0.8457, 0.6486], ["O", "2d", "1/3", "2/3", 0.8029], ["O", "3f", 0.5, 0, 0.5], ["O", "6i", 0.1566, 0.8434, 0.1841]], "relaxed_in": "r²SCAN+U (U = 1.7 eV on Mn)", "starting_structure": "a calculated one from the Materials Project"}, "ground_state": {"method": "r²SCAN+U", "program": "our DFT code", "energy_above_hull_meV_per_atom": 0, "band_gap_eV": 0.59, "magnetic_order": "antiferromagnetic", "kind_of_order_is_decided_in_this_method": false}, "notes_on_the_results": {"notes": ["By their charge within the atoms' spheres, the states at the top are 46% Nb d and 17% O p, and those at the bottom 50% Nb d and 11% O p. In these runs r²SCAN's own gap is 0.59 eV. The electrons' permittivity ε∞, in the RPA on r²SCAN's orbitals, is 7.6 on the finest mesh. The quasiparticles' weights Z are 0.75 at the top and 0.75 at the bottom.", "Convergence: meshes of 8 and 18 k-points, with the screening and the empty bands cut off at 100 eV, put the two edge states 1.10 eV apart. Extrapolating the mesh changes that by 0.00 eV, and extrapolating the basis by +0.06 eV. These steps are numerical, and only their sum is G₀W₀'s gap. The basis's effect was found on a coarse mesh, in the chemical cell with parallel spins, with cutoffs of up to 340 eV, and carried to these states by a fit on their orbitals. The gap's numerical error is about ±0.16 eV, mostly from the basis.", "With spin–orbit coupling and the spins along c, the gap is 1.13 eV. The shifts are those of like states in self-consistent r²SCAN+U, at the edges' k-points and others near them in energy. That run has a U of 4 eV, starts from the collinear filling of the d orbitals, and tries no other.", "The remaining notes are on the crystal's structure and ground state.", "The lowest calculated mixture of competing phases rests on the fitted energy of Mn, with which that metal's compounds are usually off by 0.1 eV for each of its atoms, and seldom by over 0.3. Alloys and other metal-rich compounds of Mn are left out in r²SCAN+U, and one of them might lower the mixture.", "The magnetic order is undecided, since the lowest states are too close to rank with confidence.", "The gap depends on the order: in r²SCAN+U and on the same k-points, another state, with a net moment of 5.0 μB per formula unit, has a gap that is 0.11 eV narrower."]}, "run_times": {"this_property": ["Our DFT code, r²SCAN+U single point with band energies (40 atoms, 72 k-points, bands at 4 k-points, spin-polarised): 38 s on 4 vCPUs (Intel Xeon Platinum 8488C)."]}}